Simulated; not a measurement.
{"formula": "La10Ga3Te3", "space_group": "P-62m", "property": "Bader charges", "method": {"name": "r²SCAN, with Bader's analysis of the density", "program": "our DFT code", "known_error": "In our tests on over 100 crystals, our DFT code's and VASP's mean charges of an element differed by 0.01 e in the median, and by about 0.3 e at most, in perchlorates, where our DFT code's match a calculation with all the electrons."}, "notes": ["Sites are numbered by element in the order of the structure's list, and are given only where an element's atoms differ by 0.05 e or more.", "A Bader charge is not an oxidation state: in a salt it's usually smaller, and in an alloy it also counts how the atoms share the space.", "Our own script averages the atoms' charges, and gives any maximum of the density on a bond between two like atoms of a non-metal or metalloid to those atoms.", "Electrons between the atoms, as in an electride, count as an atom's unless the density has a maximum there.", "The values leave out spin–orbit coupling."], "caution": "The crystal's structure or ground state is in some doubt; see the notes after the results.", "structure": {"cell": {"a": 9.467, "c": 6.618}, "sites": [["La", "3f", 0.2544, 0, 0], ["La", "3g", 0.7437, 0, 0.5], ["La", "4h", "1/3", "2/3", 0.2443], ["Ga", "3f", 0.6195, 0, 0], ["Te", "3g", 0.3834, 0, 0.5]], "relaxed_in": "r²SCAN", "starting_structure": "a calculated one from the Alexandria database"}, "values": {"mean_charges_e": {"La": 1.0, "Ga": -1.79, "Te": -1.53}, "charges_of_unlike_sites_e": {"La1": 1.1, "La2": 0.96, "La3": 0.95}, "mean_basin_volumes_Å3": {"La": 29.1, "Ga": 35.7, "Te": 38.4}}, "ground_state": {"method": "r²SCAN", "program": "our DFT code", "energy_above_hull_meV_per_atom": 78, "magnetic_order": "ferromagnetic", "kind_of_order_is_decided_in_this_method": false}, "notes_on_the_results": {"notes": ["The remaining notes are on the crystal's structure and ground state.", "The magnetic order is undecided, since the lowest states are too close to rank with confidence. DFT often gives a metal weak moments that the real one lacks, so this one's may not be real."]}, "run_times": {"this_property": ["Our DFT code, r²SCAN single point with Bader charges (16 atoms, 216 k-points, spin-polarised): 21 min on 16 vCPUs (Intel Xeon)."]}}